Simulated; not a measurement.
{"defect": "a regular In atom, as a place where a carrier may trap itself", "place": "6.2 Å into the amorphous In₃GaZn₂O₈ from interface 2, amorphous In₃GaZn₂O₈ over amorphous HfO₂", "stack": "amorphous HfO₂ on amorphous In₃GaZn₂O₈", "series": ["regular sites of one stack as traps, in a stack of amorphous HfO₂ on amorphous In₃GaZn₂O₈"], "model": "The clean cell has 260 atoms and is 11.0 × 11.0 Å in the plane. It repeats 14 Å of amorphous In₃GaZn₂O₈ and 12 Å of amorphous HfO₂, with no vacuum. The periodic stack has 14 Å of amorphous In₃GaZn₂O₈ and 12 Å of amorphous HfO₂, with two abrupt interfaces and no hydrogen. Both glasses were melted and quenched together, with walls to keep their cations from mixing, on the learned potential NEP89, and then annealed on the learned potential PET-MAD, while a restraint kept the layers from polarising along the normal. This one was chosen from 8 that r²SCAN relaxed, by their energies, gaps, built-in fields and odd coordinations. It was quenched as InGaZnO₄, and In then replaced half of the Ga, evenly in depth and on the sites with more neighbours. r²SCAN aged it by keeping whichever of 812 local disturbances lowered it, and relaxed its atoms and its period at a fixed area. The glass rearranged on that replacement, with atoms moving by up to 2.3 Å, so a site may have other neighbours than in the InGaZnO₄ stack. The disorder of so small a cell leaves a built-in field of about 0.4 V/nm in the amorphous In₃GaZn₂O₈, in r²SCAN. It is one model of many possible local structures.", "method": "Plane-wave PAW DFT in our DFT code, with waves that fade out about a cutoff of 510 eV and end at 561, the one k-point (¼, ¼, ¼) and 0.01 eV of Gaussian smearing. The meta-GGA r²SCAN and the screened hybrid HSE06 each relaxed all the atoms, at a fixed lattice. The learned potential PET-MAD, which knows no charge, relaxed 40 starts near this site and proposed 10 forms. Rough neutral single points, and then the relaxed states' orbitals, suggested which charges could be stable with the Fermi level between about -0.3 and 2.5 eV on HSE06's scale below. No charge past ±4 was tried, nor past ±2 in a cell that differs from the clean one only by an O atom or an added H. r²SCAN relaxed the likeliest forms, and some that were built by rule, with the charge +2, +1, 0 or −1. In each charge that it held, it also relaxed any new form among the lowest two that another learned potential found from those forms and 32 or more distortions. That search had two rounds, whose starts and forms are counted together, repeats included. The second had more and other distortions, and handed up to twice as many forms to r²SCAN. HSE06 relaxed the lowest of them and further starts, with the charge 0 or −1. Each charge's lowest state was then solved again, in every functional, with a free spin and a search for lower electronic states. A charge counts only if it stays at the defect. Its periodic images are removed by this study's own solution of Komsa and Pasquarello's model, with a Gaussian charge and a fitted dipole between layers of calculated permittivity, lined up at the far atoms. As a check, HSE06 relaxed each state again in a cell of twice the area, without that search. A layer's band edges are calculated apart, in the same functional on a k-mesh, and lined up by the potential at its inner atoms. They are the bulk material's, and lack a thin layer's confinement, though a monolayer's are those of the lone sheet. A crystal's have r²SCAN's shift from spin–orbit coupling, which nothing else has, and a glass's lie in the tails of its bands. No energy has vibrations or temperature.", "known_errors": "Against 10 measured levels of dangling bonds at Si and SiC under SiO₂, HSE06 was 0.58 eV off on average (28% of the gap). That failed our check, as it did no better between like cases than predicting no change. On Si its +1/0 levels were on average 0.31 eV too low (28%), and its 0/−1 levels 0.13 eV too high (12%). On SiC those of a C adatom over a second-layer C, which may not be the measured centre, were 2.01 eV too high (62%). Against 46 measured levels of main-group defects in bulk crystals, placed in the middle of such stacks' channels, HSE06 gave a value for 43, and was 0.13 eV off on average (7% of the gap). That missed our marks, but beat predicting no change between like cases. Against 24 measured levels of transition metals placed likewise, HSE06 was 0.18 eV off on average (13% of the gap). That passed our check. Against 9 measured levels in insulators, which are less surely assigned, HSE06 gave a value for 7, and was 0.54 eV off on average (8% of the insulator's calculated gap), mostly too low. That missed our marks, but beat predicting no change between like cases. Against 36 measured valence offsets at insulators, HSE06 was 0.73 eV off on average (36% of their size), mostly too low. That missed our marks, but beat predicting no change between like cases. HSE06's isotropic hyperfine couplings were a median of 22% from 9 measured ones. That missed our marks, but beat predicting no change between like cases. A 4×4 k-mesh moved r²SCAN's formation energies of seven defects by up to 0.03 eV (about 1%) in a stack on Si that is 12 Å wide, and a Si vacancy's by 0.18 eV (about 5%) in one of 11 Å. The search for forms had one round unless the method says two, and it can miss a lower one, above all in a glass. After one round, a harder search put some charge over 0.1 eV lower in r²SCAN in 18 of 70 random defects, by 0.55 eV on average (19% of those formation energies) and up to 1.3. After two, a third round did so in 8 of 50 others, by 0.47 eV on average (23% of those formation energies) and up to 1.0. A state with fewer than two unpaired electrons had our DFT code's light search for lower electronic states, and its standard one lowered none of 180 such states. In 139 defects, VASP's r²SCAN levels on the same structures differed by 0.02 eV on average (0.8% of the first layer's HSE06 gap).", "notes": ["The clean stack has this site as it stands, so the formation energies are only those of charging or reshaping it.", "None of the other charges that were tried gave HSE06 a deep level in that range. This cell can't show a shallow level."], "conventions": "Edges, levels and orbitals count from each functional's own valence edge of amorphous In₃GaZn₂O₈, where that layer comes nearest to the defect. A formation energy has the Fermi level there. Atoms keep their numbers in the clean stack. The near atoms' places count from the defect's centre, with z across the layers. Each is at its periodic image nearest that, so a bond may cross the cell's edge. An IAO charge is an atom's charge in our DFT code's intrinsic atomic orbitals.", "the_site_in_the_clean_stack_in_HSE06": {"atoms": [{"atom": "In22", "bonds_angstrom": ["O 2.036", "O 2.038", "O 2.073", "O 2.124"], "bond_angles_degrees": [98.1, 101.1, 103.3, 111.2, 119.8, 121.1], "iao_charge": 1.22}]}, "band_edges_eV": {"HSE06": {"amorphous In₃GaZn₂O₈": {"valence": 0.0, "conduction": 2.26}, "amorphous HfO₂": {"valence": -0.21, "conduction": 5.34}}, "HISS": {"amorphous In₃GaZn₂O₈": {"valence": 0.0, "conduction": 3.19}, "amorphous HfO₂": {"valence": -0.22, "conduction": 6.13}}, "TASK": {"amorphous In₃GaZn₂O₈": {"valence": 0.0, "conduction": 2.07}, "amorphous HfO₂": {"valence": -0.4, "conduction": 4.92}}, "r²SCAN": {"amorphous In₃GaZn₂O₈": {"valence": 0.0, "conduction": 1.18}, "amorphous HfO₂": {"valence": -0.31, "conduction": 4.13}}}, "lowest held charges as the Fermi level rises through the gap of amorphous In₃GaZn₂O₈": {"HSE06": ["0"], "HISS": ["0"], "TASK": ["0"], "r²SCAN": ["0"]}, "charge_states": [{"charge": "0", "formation_energy_eV": {"HSE06": 0.0, "HISS": 0.0, "r²SCAN": 0.0}, "in_HSE06": {"net_spin_moment_mu_B": 0, "atoms": [{"atom": "In22", "bonds_angstrom": {"O101": 2.036, "O235": 2.038, "O69": 2.073, "O123": 2.124}, "bond_angles_degrees": [98.0, 101.1, 103.3, 111.3, 119.8, 121.1], "iao_charge": 1.22, "iao_charge_in_the_clean_stack": 1.22}], "largest_move_of_a_host_atom_angstrom": {"within 5 Å": 0.0, "beyond": 0.0}, "included_correction_for_periodic_images_eV": 0.0, "near_atoms_angstrom": {"In22": [0.0, 0.0, 0.0], "O101": [1.24, -1.0, 1.27], "O235": [-1.58, 0.23, 1.26], "O69": [-0.74, -1.26, -1.47], "O123": [1.22, 1.65, -0.55], "Ga16": [0.74, 3.21, 0.29], "Zn43": [0.43, -1.44, -2.95], "Zn42": [-1.13, 1.45, 2.76], "Zn45": [2.91, -1.66, 0.66], "O228": [2.01, -0.22, -2.78], "O260": [0.21, 2.84, 2.02], "In4": [-3.03, -1.3, 1.45], "O203": [-0.48, 2.11, -2.96], "O68": [3.72, 0.26, 0.13], "In40": [3.16, 1.33, -1.56], "In3": [1.71, -0.8, 3.32], "O66": [-1.76, -3.03, 1.7]}}, "change of HSE06's formation energy in a cell of twice the area, eV": 0.0}], "charges_tried_and_not_held": {"HSE06": {"−1": "an electron lay in the stack's own empty states, wholly or in part"}, "r²SCAN": {"+2": "a hole lay in the stack's own filled states, wholly or in part", "+1": "the charge or a change of bonds went elsewhere in the stack", "−1": "an electron lay in the stack's own empty states, wholly or in part"}}, "run_times": ["r²SCAN relaxation in our DFT code, 11 runs (260 atoms): 123 to 1,252 s each on 16 vCPUs (AMD EPYC, Intel Xeon).", "search of the defect's forms with the learned potential PET-MAD, 2 runs (260 atoms): 168 to 210 s each on 16 vCPUs (AMD EPYC).", "r²SCAN single point with a search for lower states in our DFT code, 2 runs (260 atoms): 209 to 349 s each on 32 vCPUs (AMD EPYC, Intel Xeon).", "r²SCAN rough single points on the proposed forms in our DFT code, 2 runs (260 atoms): 58 to 229 s each on 16 vCPUs (Intel Xeon, Intel Xeon 6975P-C).", "relaxations with a learned potential, and not DFT, 2 runs (260 atoms): 8 s each on one shared H100.", "HSE06 relaxation in our DFT code (260 atoms): 35 s on one H200.", "HSE06 single point with a search for lower states in our DFT code (260 atoms): 1,199 s on 32 vCPUs (AMD EPYC).", "HSE06 relaxation in our DFT code (260 atoms): 296 s on 32 vCPUs (AMD EPYC).", "HSE06 relaxation in our DFT code, 3 runs (260 to 520 atoms): 41 to 47 s each on one H100.", "HSE06 single point with a search for lower states in our DFT code (260 atoms): 63 s on one H100.", "HISS single point with a search for lower states in our DFT code (260 atoms): 82 s on one H100.", "HISS single point with a search for lower states in our DFT code (260 atoms): 1,479 s on 32 vCPUs (AMD EPYC).", "TASK single point with a search for lower states in our DFT code (260 atoms): 19 s on one H100.", "TASK single point with a search for lower states in our DFT code (260 atoms): 177 s on 32 vCPUs (AMD EPYC)."]}